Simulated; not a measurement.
{"formula": "Sc2Ni2Al", "space_group": "C2/c", "property": "plasma frequency and Fermi velocity", "method": {"name": "r²SCAN", "program": "The DFT code and BoltzTraP2 26.3.1", "known_error": "In our tests on 28 metals, its plasma frequencies missed the measured ones by 13% in the median and were mostly too high, most of all in the magnets Fe and FeSn, at 1.7 and 2.6 times the measured."}, "notes": ["BoltzTraP2 interpolated the bands from 2620 irreducible k-points. The sums over the Fermi surface are at 300 K, without spin–orbit coupling. The plasma frequency is Drude's, unscreened. All electrons are taken to have one mean free path λ, which isn't calculated. Correlations that make electrons heavier are left out."], "caution": "The crystal's structure or ground state is in some doubt; see the notes after the results.", "structure": {"cell": {"a": 8.921, "b": 5.015, "c": 7.412, "beta": 104.69}, "sites": [["Sc", "8f", 0.1487, 0.1594, 0.1475], ["Ni", "8f", 0.1339, 0.3575, 0.5009], ["Al", "4e", 0, 0.6587, 0.25]], "relaxed_in": "r²SCAN", "starting_structure": "a calculated one from the Alexandria database"}, "values": {"plasma_frequency_eV": 3.28, "rms_fermi_velocity_1e5_m_per_s": 3.12, "resistivity_times_mean_free_path_1e-16_ohm_m2": 15.3, "lowest_plasma_frequency_eV": 2.47, "highest_plasma_frequency_eV": 4.03, "resistivity_times_mean_free_path_along_best_axis_1e-16_ohm_m2": 10.4, "resistivity_times_mean_free_path_along_worst_axis_1e-16_ohm_m2": 24.7}, "ground_state": {"method": "r²SCAN", "program": "dft", "energy_above_hull_meV_per_atom": 9, "magnetic_order": "none"}, "notes_on_the_results": {"notes": ["The plasma frequency is 4.03 eV normal to the ab plane, 3.15 along b and 2.47 along a, with a root mean square of 3.28. On their own k-mesh, these sums have 0.67 states per eV and atom at the Fermi level.", "The resistivity times λ is 10.4 × 10⁻¹⁶ Ω m² at 4° from the normal to the ab plane, 16.8 along b and 24.7 at 4° from a, with a harmonic mean of 15.3.", "The remaining notes are on the crystal's structure and ground state.", "The crystal lies 9 meV per atom above another structure of this formula, one built by analogy with a form of Lu₂Ni₂Al, in space group Immm."]}, "run_times": {"this_property": ["r²SCAN single point with band energies, 8 runs (10 atoms, 300 k-points): from 13 s (bands at 140 k-points) to 26 s (bands at 1,310 k-points) on 16 vCPUs, summing to 2.5 min.", "BoltzTraP2, band interpolation and Boltzmann transport, 4 runs (10 atoms, 6 bands): from 3 s (140 irreducible k-points) to 37 s (2,620 irreducible k-points) on 4 vCPUs (AMD EPYC), summing to 50 s.", "Together these used 44 vCPU-minutes."]}}